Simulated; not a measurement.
{"formula": "AgAsSeO6", "space_group": "P312", "property": "refractive index and optical absorption", "method": {"name": "r²SCAN by independent particles, moved to HSE06's gap, without excitons, local fields, phonons or spin–orbit coupling", "program": "dft", "known_error": "In our tests on 54 crystals with direct gaps over 1.2 eV, it missed the refractive index measured below the gap by 3% on average, while Abbe numbers were about a quarter too high, and absorption near the edge was often only half the measured."}, "notes": ["The onsets share the error of HSE06's gap. In our tests on 80 compounds of Cu or Ag, HSE06 missed the measured gap by 0.35 eV on average, and was usually too narrow.", "The remaining notes are on the crystal's structure and ground state.", "r²SCAN puts Cu's and Ag's filled d levels too high, so such a compound's gap is typically 0.8 to 1.5 eV too narrow, and can close."], "caution": "Some of these results are doubtful; see the notes after them.", "structure": {"cell": {"a": 4.823, "c": 5.36}, "sites": [["Ag", "1a", 0, 0, 0], ["As", "1d", "1/3", "2/3", 0.5], ["Se", "1f", "2/3", "1/3", 0.5], ["O", "6l", 0.38, 0.0044, 0.3081]], "relaxed_in": "r²SCAN", "starting_structure": "a calculated one from the Alexandria database"}, "values": {"refractive_index_at_long_wavelengths": 2.0, "electronic_permittivity": 3.99, "refractive_index_at_589_nm": 2.08, "refractive_index_at_589_nm_by_polarisation": {"across c": 2.09, "along c": 2.04}, "birefringence_at_long_wavelengths": 0.043, "birefringence_at_589_nm": 0.047, "abbe_number": null, "onset_of_direct_absorption_at_1_per_μm_eV": 2.82, "onset_above_band_gap_eV": 0.79, "onset_of_direct_absorption_at_10_per_μm_eV": 3.61, "direct_absorption_at_589_nm_per_μm": 0, "efficiency_of_an_ideal_solar_cell_0.5_μm_thick_by_direct_absorption_percent": 4.6}, "ground_state": {"method": "r²SCAN", "program": "dft", "energy_above_hull_meV_per_atom": 42, "magnetic_order": "none"}, "notes_on_the_results": {"notes": ["Every transition is moved up by 1.38 eV, which makes the least direct gap 2.78 eV, as in HSE06. The band gap in HSE06 is 2.03 eV, and without phonons nothing is absorbed between the two.", "The transition across r²SCAN's least direct gap, at Γ, is forbidden or nearly so: its Kane energy 2|p|²/m is under 0.01 eV. The first transition at that point whose mean Kane energy is 1 eV or more lies 1.98 eV higher.", "Some polarisation reaches 1 per μm at 2.81 eV, and at 2.91 eV all of them do, a spread of 0.10 eV. By axis, it is first reached at 2.81 eV across c and 2.91 eV along c.", "Up to 10 eV, the mean ε₂, smoothed, has 5 peaks, of which the lowest in energy and the most prominent are 2.4 at 3.9 eV, 2.1 at 6.1 eV, 1.8 at 6.7 eV and 1.9 at 7.6 eV.", "The mean index rises by 0.0887 from 656 to 486 nm, for an Abbe number of 12.1, which doesn't count, since with phonons the crystal would absorb some of that light across its indirect gap.", "Sunlight (AM1.5G) offers 13.9 mA/cm² above the band gap of 2.03 eV, of which a film 500 nm thick on a mirror, with no reflection at its front, absorbs 2.9 by direct transitions. With only the radiative loss of a perfect absorber with that gap, a film's efficiency would be 4.6%. With so indirect a gap a real film also absorbs with a phonon's help, as silicon does, and could be far more efficient.", "Spin–orbit coupling, which is left out, narrows the band gap by 0.06 eV, and may move the onsets by as much."]}, "run_times": {"this_property": ["HSE06 single point with band energies (9 atoms, 180 k-points, bands at 5 k-points): 31 s on 16 vCPUs (AMD EPYC).", "r²SCAN single point with independent-particle optics, 2 runs (9 atoms, 448 k-points): 19 s (1 k-point for the optics, 12 empty bands) and 4.0 min (26 empty bands) on 4 vCPUs (AMD EPYC).", "Together these used 25 vCPU-minutes."]}}